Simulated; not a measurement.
{"formula": "Li10B14O25Cl2", "space_group": "F23", "property": "effective masses", "method": {"name": "r²SCAN without spin–orbit coupling or phonons, as the bare bands' conductivity masses, averaged over each edge's carriers at 300 K", "program": "The DFT code and BoltzTraP2 26.3.1", "known_error": "We have no test on bands as narrow as its holes', whose masses depend strongly on the functional, and whose real carriers often hop as small polarons, while in our tests the electrons' masses of 12 semiconductors were 8% off HSE06's."}, "notes": ["The distance to the next band is the least at one k-point, among the states within 0.1 eV of the edge.", "A density-of-states mass gives the effective density of states at 300 K, and can lie under the conductivity mass where a band isn't parabolic.", "The remaining notes are on the crystal's structure and ground state.", "The gap in r²SCAN is typically 20 to 30% too narrow, by our tests."], "values": {"electron_mass_mₑ": 2.0, "electron_density_of_states_mass_mₑ": 1.7, "effective_density_of_conduction_states_at_300_K_per_cm3": 5.5e+19, "conduction_bottom_at": "Γ", "distance_to_the_next_conduction_band_eV": 0.83, "hole_mass_mₑ": 8.5, "hole_density_of_states_mass_mₑ": 18, "effective_density_of_valence_states_at_300_K_per_cm3": 1.9e+21, "valence_top_at": "Γ", "distance_to_the_next_valence_band_eV": 0.0}, "structure": {"cell": {"a": 12.093}, "sites": [["Li", "16e", 0.1153, 0.1153, 0.1153], ["Li", "24f", 0.2929, 0, 0], ["B", "16e", 0.3309, 0.3309, 0.3309], ["B", "16e", 0.8507, 0.8507, 0.8507], ["B", "24g", 0.5007, 0.25, 0.25], ["O", "4c", 0.25, 0.25, 0.25], ["O", "48h", 0.0677, 0.1507, 0.7719], ["O", "48h", 0.0702, 0.2316, 0.3477], ["Cl", "4a", 0, 0, 0], ["Cl", "4b", 0.5, 0.5, 0.5]], "relaxed_in": "r²SCAN", "starting_structure": "a calculated one from the Materials Project"}, "ground_state": {"method": "r²SCAN", "program": "dft", "energy_above_hull_meV_per_atom": 0, "magnetic_order": "none"}, "run_times": {"this_property": ["r²SCAN single point with band energies, 5 runs (51 atoms, 3×3×3 k-mesh): from 11 s (bands at 11 k-points) to 1.8 min (bands at 320 k-points) on 16 vCPUs (AMD EPYC), summing to 4.4 min.", "r²SCAN single point with band energies (51 atoms, 3×3×3 k-mesh, bands at 1 k-point): 20 s on 4 vCPUs (AMD EPYC).", "BoltzTraP2, band interpolation and Boltzmann transport (51 atoms, 15 bands, 78 irreducible k-points): 5 s on 4 vCPUs (AMD EPYC).", "Together these used 72 vCPU-minutes."]}}